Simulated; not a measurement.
{"property": "core-level binding energies and their shifts (XPS)", "surface": "bare Si(100), with buckled dimers (p(2×2))", "species": "WCl5 (tungsten pentachloride), after a reaction on the surface. It is split into Cl3W (bonded to the surface's Si) and 2 × Cl (bonded to the surface's Si). Within the adsorbate 2 W–Cl bonds opened.", "structure_from": "r²SCAN+rVV10 in our DFT code relaxed it, after a search with a learned potential. That search was for the whole adsorbate and met this product on the way, so other products may lie lower, and the barrier to it wasn't calculated. In that functional it lies at -4.62 eV from the clean slab and the free adsorbate.", "series": ["Core levels of the products of the adsorption of compounds of W on bare Si(100), with buckled dimers (p(2×2)), changing the ligands", "Core levels of the products of the adsorption of the compounds MCl5 on bare Si(100), with buckled dimers (p(2×2)), changing the central atom M", "Core levels of the products of the adsorption of WCl5 on the bare (100) faces of group IV, changing the crystal", "Core levels of the products of the adsorption of WCl5 on Si(100), changing how the surface is ended"], "slab": "The slab was cut from the bulk crystal, with 7 atomic layers and an H-capped back. The lowest 2 layers and their H are held. Here its cell has 56 Si, 16 H, W and 5 Cl in all, on 1.18 nm², which makes 0.85 of the added species per nm². The p(2×2) buckling stands in for the real face's closely related c(4×2).", "definition": "A binding energy is the energy that takes one electron out of that atom's core shell, with the other electrons relaxed and the nuclei held, as in the main line of an X-ray photoelectron spectrum (XPS). It counts from the clean face's vacuum level, with the substrate's own lines held where they are on the clean face, as spectra are aligned in practice. A measured spectrum counts from the sample's Fermi level, and so lies several eV lower, so it's the distances between the lines here, the substrate's included, that compare with one. A shift is this line less the other, so that a positive one is a higher binding energy. Its initial-state part is the change in the depth of the shell's Kohn–Sham level without a hole, and its final-state part is the rest, which is negative where the hole is better screened. Satellites, multiplets and vibrations are left out.", "method": "Plane-wave PAW DFT in VASP 6.6.1, in r²SCAN, HSE06 and PBEsol, all on that one structure, with a cutoff of 450 eV, real-space projectors, Gaussian smearing of 0.05 eV, a shifted 2×2 mesh, and the Coulomb kernel cut off across the vacuum. The PAW files are Si_GW, H, W_sv_GW and Cl_GW. Each energy is the difference of two self-consistent total energies, with and without the hole (ΔSCF). The hole is spherical and has no spin, and the rest of the core is frozen. The runs are spin-polarised, with the total moment held at 1 μB. The electron leaves the slab. Our own classical correction turns the thin slab, with a hole in every cell, into a thick solid with one hole. It treats the hole as a charge in a layered dielectric (after Komsa and Pasquarello, Phys. Rev. Lett. 110, 095505, 2013), whose permittivity is the slab's own answer to a field in r²SCAN. With a hole the bands' fillings are held, with few or no empty bands, so VASP's warnings of too few bands and of their order are expected. The energy is minimised until a step gains under 3 meV, or for at most 21 steps (twice, if those still gain over 30), in PBEsol from the ground state's orbitals, and then in each other functional from the last one's. That aims at the state which grows out of the ground state, though where the hole pulls an empty level down, electrons can drift into it. HSE06 took one point of that mesh, plus r²SCAN's change from there to the whole mesh. Charges are Bader's, from critic2, and count the hole's own. They're only a rough guide to a shift, since a hole makes its atom's basin swell, and the border between two atoms of one element moves easily. So a species' gain of Bader electrons overstates what the hole draws from the slab, most of all where its atom is bonded to the surface. A bond here is a distance within about 0.4 Å of the sum of two covalent radii.", "scale": "The calculation gives only differences, so each functional is made to match one measured line of each element, which no shift depends on: W 4f7/2 at 31.4 eV from the Fermi level in tungsten (as given by the X-Ray Data Booklet), with HSE06 made to match r²SCAN on a smaller cell of it; Cl 2p3/2 at 207.39 eV in HCl gas (as given by Beach, 1985); Si 2p3/2 at 107.1 eV in SiH4 gas (our estimate from the 107.3 eV that Ozaki et al., 2016 give for Si 2p, which we take for the doublet's centre).", "known_errors": "Our lab check was on bare and ended faces of Si, Ge, diamond and SiC, small organic molecules on Si and Ge, and bare III–V faces. r²SCAN missed 31 measured shifts between two lines of one element in one sample by 0.12 eV on average, or 25% of their mean size (HSE06 by 0.12 eV and PBEsol by 0.14 eV), and by 0.6 at most, and had the right sign in 24 of the 25 of 0.2 eV or more. It missed 6 distances between lines of unlike elements by 0.17 eV on average, or 0.06% (HSE06 by 0.16 eV and PBEsol by 0.24 eV), and by 0.3 at most. In a change of those from one species or surface to another it missed by 0.23 eV, or 25% of the changes' mean size. That met our own marks. It had no case like this one, with such a species on this sort of substrate, so these values' errors may be larger. A transition metal's own line in a compound is less sure: r²SCAN missed 6 measured shifts of Ti, Cr, Fe and Co between gases by 0.45 eV on average, or 18% (HSE06 by 0.30 eV). The scale of W is set in a metallic crystal, and carries over to other materials less well. On such scales r²SCAN's binding energies of gases were off from measurements by -0.1 to +0.1 eV for Sn, -1.2 to -0.3 eV for Ti, -1.1 to -0.3 eV for Cr, +0.3 to +0.4 eV for Fe and +0.2 to +0.9 eV for Co (at most 0.3%), and no other element was tested. A distance between such a line and another element's has that error too, and shifts between like compounds should be surer. On the molecules by which we chose the PAW files, r²SCAN's shifts differed on average from those of all-electron PySCF, whose whole core relaxes, by 0.07 eV for W (1%; 4 molecules; 0.03 eV in the final-state part alone), 0.09 eV for Cl (3%; 7 molecules; 0.03 eV in the final-state part alone) and 0.18 eV for Si (7%; 6 molecules; 0.11 eV in the final-state part alone). In tests on a few insulators and semiconductors, a line moved by 0.03 eV on average and 0.16 at most with the holes twice as far apart, at the same coverage (21 holes, in PBEsol); by 0.03 eV on average and 0.10 at most with a thicker slab (9 holes, in PBEsol); by 0.01 eV on average and 0.08 at most with a finer k-mesh (15 holes, in PBEsol); by 0.03 eV on average and 0.13 at most with a cutoff of 600 eV and exact projectors (9 holes, in r²SCAN). No shift of a surface species from a free molecule was checked against measurements, and such a one also has the error of the face's vacuum level. The lines are for this coverage, and include the field of the species in the other cells. In three PBEsol tests outside metals, a quarter of the coverage moved a line by 0.14 to 0.37 eV, or 14 to 27% of the species' change to the vacuum level. A line also depends on its structure: bonds 0.02 Å shorter moved one molecule's Hf 4f by 0.22 eV.", "substrate": {"about": "Its own lines are of a hole on one atom near the clean slab's middle, which is only 4 Å under its outermost atoms, moved by their initial-state shifts to the mean of that element's atoms there.", "binding_energy_eV": {"Si 2p3/2": {"r²SCAN": 104.24, "HSE06": 104.29, "PBEsol": 104.34}}, "standard_deviation_of_those_atoms'_levels_in_r²SCAN_eV": {"Si": 0.17}, "electronic_permittivity_in_the_slab's_middle_in_r²SCAN": 12.5, "change_of_the_vacuum_level_from_the_clean_face's_in_r²SCAN_eV": 0.17}, "lines": [{"line": "W 4f7/2", "atom": "W1", "which_is": "W in Cl3W, bonded to 3 Cl, and to 4 Si of the surface", "atoms_like_it_with_itself": 1, "bond_lengths_ang": {"Cl": [2.25, 2.47, 2.5], "surface Si": [2.57, 2.6, 2.97, 2.98]}, "height_over_the_clean_face's_outermost_heavy_atom_ang": 1.4, "doubt": "Its energy was slow to settle, probably as electrons drifted into a level that the hole pulls down. So every functional's value may include some or all of that transfer, and a measured line may be split, or lie higher. The atom has a moment, so its measured line is split by the hole's spin, and this is only about the mean of those parts.", "binding_energy_eV": {"r²SCAN": 37.54, "HSE06": 37.59, "PBEsol": 37.2}, "shifts": [{"from": "free WF6's W bonded to 6 F", "eV": {"r²SCAN": -8.33, "HSE06": -8.85, "PBEsol": -7.98}, "initial-state_part_in_r²SCAN_eV": -4.56, "final-state_part_in_r²SCAN_eV": -3.77}], "in_r²SCAN": {"bader_charge_without_and_with_the_hole_e": [1.19, 0.81], "species'_gain_of_bader_electrons_with_the_hole": 1.0, "moment_without_and_with_the_hole_muB": [1.6, 1.39], "correction_for_the_hole's_images_already_included_eV": 2.45}}, {"line": "Cl 2p3/2", "atom": "Cl2", "which_is": "Cl in Cl3W, bonded to W, and to Si of the surface", "atoms_like_it_with_itself": 2, "bond_lengths_ang": {"W": [2.47], "surface Si": [2.22]}, "height_over_the_clean_face's_outermost_heavy_atom_ang": 1.5, "binding_energy_eV": {"r²SCAN": 204.85, "HSE06": 204.86, "PBEsol": 204.72}, "shifts": [{"from": "free HCl's Cl bonded to H", "eV": {"r²SCAN": -2.54, "HSE06": -2.53, "PBEsol": -2.67}, "initial-state_part_in_r²SCAN_eV": 1.16, "final-state_part_in_r²SCAN_eV": -3.7}], "in_r²SCAN": {"bader_charge_without_and_with_the_hole_e": [-0.67, -0.05], "species'_gain_of_bader_electrons_with_the_hole": 0.32, "correction_for_the_hole's_images_already_included_eV": 2.58}}, {"line": "Cl 2p3/2", "atom": "Cl3", "which_is": "Cl, bonded to Si of the surface", "atoms_like_it_with_itself": 2, "bond_lengths_ang": {"surface Si": [2.07]}, "height_over_the_clean_face's_outermost_heavy_atom_ang": 1.7, "binding_energy_eV": {"r²SCAN": 204.06, "HSE06": 204.0, "PBEsol": 203.98}, "shifts": [{"from": "free HCl's Cl bonded to H", "eV": {"r²SCAN": -3.33, "HSE06": -3.39, "PBEsol": -3.41}, "initial-state_part_in_r²SCAN_eV": -0.1, "final-state_part_in_r²SCAN_eV": -3.23}], "in_r²SCAN": {"bader_charge_without_and_with_the_hole_e": [-0.76, -0.02], "species'_gain_of_bader_electrons_with_the_hole": 0.15, "range_of_the_like_atoms'_initial-state_shifts_from_this_one_eV": [0.0, 0.08], "correction_for_the_hole's_images_already_included_eV": 2.66}}, {"line": "Cl 2p3/2", "atom": "Cl4", "which_is": "Cl in Cl3W, bonded to W", "atoms_like_it_with_itself": 1, "bond_lengths_ang": {"W": [2.25]}, "height_over_the_clean_face's_outermost_heavy_atom_ang": 3.6, "doubt": "Its energy was slow to settle, probably as electrons drifted into a level that the hole pulls down. So every functional's value may include some or all of that transfer, and a measured line may be split, or lie higher. ", "binding_energy_eV": {"r²SCAN": 203.9, "HSE06": 203.91, "PBEsol": 203.84}, "shifts": [{"from": "free HCl's Cl bonded to H", "eV": {"r²SCAN": -3.49, "HSE06": -3.48, "PBEsol": -3.55}, "initial-state_part_in_r²SCAN_eV": 0.19, "final-state_part_in_r²SCAN_eV": -3.68}], "in_r²SCAN": {"bader_charge_without_and_with_the_hole_e": [-0.49, 0.09], "species'_gain_of_bader_electrons_with_the_hole": 0.6, "correction_for_the_hole's_images_already_included_eV": 2.86}}, {"line": "Si 2p3/2", "atom": "Si5", "which_is": "surface Si bonded to 3 Si, and to Cl and W of the species", "atoms_like_it_with_itself": 2, "bond_lengths_ang": {"Si": [2.31, 2.36, 2.41], "species Cl": [2.22], "species W": [2.97]}, "height_over_the_clean_face's_outermost_heavy_atom_ang": -0.6, "binding_energy_eV": {"r²SCAN": 105.15, "HSE06": 105.26, "PBEsol": 105.15}, "shifts": [{"from": "the substrate's own line", "eV": {"r²SCAN": 0.91, "HSE06": 0.97, "PBEsol": 0.81}, "initial-state_part_in_r²SCAN_eV": 0.84, "final-state_part_in_r²SCAN_eV": 0.07}], "in_r²SCAN": {"bader_charge_without_and_with_the_hole_e": [0.14, -0.71], "range_of_the_like_atoms'_initial-state_shifts_from_this_one_eV": [0.0, 0.08], "correction_for_the_hole's_images_already_included_eV": 2.44}}, {"line": "Si 2p3/2", "atom": "Si6", "which_is": "surface Si bonded to 3 Si, and to Cl of the species", "atoms_like_it_with_itself": 2, "bond_lengths_ang": {"Si": [2.37, 2.38, 2.43], "species Cl": [2.07]}, "height_over_the_clean_face's_outermost_heavy_atom_ang": -0.3, "binding_energy_eV": {"r²SCAN": 105.14, "HSE06": 105.21, "PBEsol": 105.14}, "shifts": [{"from": "the substrate's own line", "eV": {"r²SCAN": 0.89, "HSE06": 0.92, "PBEsol": 0.8}, "initial-state_part_in_r²SCAN_eV": 0.69, "final-state_part_in_r²SCAN_eV": 0.2}], "in_r²SCAN": {"bader_charge_without_and_with_the_hole_e": [0.62, -0.48], "range_of_the_like_atoms'_initial-state_shifts_from_this_one_eV": [0.0, 0.07], "correction_for_the_hole's_images_already_included_eV": 2.47}}, {"line": "Si 2p3/2", "atom": "Si7", "which_is": "surface Si bonded to 3 Si, and to W of the species", "atoms_like_it_with_itself": 2, "bond_lengths_ang": {"Si": [2.35, 2.41, 2.45], "species W": [2.57]}, "height_over_the_clean_face's_outermost_heavy_atom_ang": -0.2, "binding_energy_eV": {"r²SCAN": 104.24, "HSE06": 104.34, "PBEsol": 104.32}, "shifts": [{"from": "the substrate's own line", "eV": {"r²SCAN": -0.01, "HSE06": 0.05, "PBEsol": -0.02}, "initial-state_part_in_r²SCAN_eV": 0.15, "final-state_part_in_r²SCAN_eV": -0.16}], "in_r²SCAN": {"bader_charge_without_and_with_the_hole_e": [-0.04, -1.14], "correction_for_the_hole's_images_already_included_eV": 2.44}}], "agreement_of_the_functionals": {"shifts_whose_sign_they_agree_on": 6, "shifts_whose_sign_they_disagree_on": 0, "other_shifts_within_0.1_eV_of_zero_in_one_or_more": 1, "their_mean_span": "0.22 eV, or 8% of the shifts' mean size"}, "clean_face's_top_atoms'_binding_energies_in_r²SCAN_eV": ["Si bonded to 3 Si, 0.0 Å deep: 103.74", "Si bonded to 4 Si, 1.5 Å deep: 104.27", "Si bonded to 3 Si, 0.7 Å deep: 104.46"], "structure": {"about": "In Å, with z along the outward normal. The atoms with lines are numbered, and the rest of the species and the slab's nearest atoms follow.", "cell_ang": [[10.872, 0.0, 0.0], [0.0, 10.872, 0.0], [0.0, 0.0, 23.0]], "atoms": ["W1 0.00 0.00 0.00", "Cl2 -2.46 0.25 0.15", "Cl3 -8.08 5.42 0.34", "Cl4 0.02 -0.07 2.25", "Si5 -2.20 -0.46 -1.94", "Si6 -7.61 4.95 -1.62", "Si7 -0.39 -2.00 -1.57", "Cl -5.42 2.65 0.30", "Cl 2.49 -0.24 0.14", "Si -5.88 3.24 -1.64", "Si 2.23 0.45 -1.93", "Si -1.25 1.33 -3.04", "Si 1.32 -1.34 -3.04", "Si -4.09 -1.56 -2.83", "Si -9.44 3.94 -2.72", "Si -6.61 6.76 -2.79", "Si -1.40 -3.93 -2.69", "Si 0.45 2.02 -1.57", "Si -2.65 -2.70 -4.29", "Si 0.03 0.00 -4.47", "Si -5.41 5.44 -4.30", "Si -8.15 2.72 -4.31"]}, "run_times": ["the ground state of a slab in VASP, in PBEsol and then r²SCAN, with its answer to a field (78 atoms): 1,082 s on 16 vCPUs (Intel Xeon).", "the ground state of a slab in VASP, in PBEsol and then r²SCAN and then HSE06 (78 atoms): 929 s on 16 vCPUs (AMD EPYC).", "a core hole of a slab in VASP, in PBEsol and then r²SCAN, 7 runs (78 atoms): 468 to 712 s each on 16 vCPUs (AMD EPYC, Intel Xeon).", "a core hole of a slab in VASP, in PBEsol and then r²SCAN and then HSE06, 7 runs (78 atoms): 733 to 1,316 s each on 16 vCPUs (AMD EPYC, Intel Xeon)."]}